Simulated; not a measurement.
{"formula": "La6RuZn2", "space_group": "Amm2", "property": "Mössbauer parameters", "of": {"nucleus": "99Ru"}, "method": {"name": "r²SCAN", "program": "dft", "known_error": "In our tests its isomer shifts missed 11 measured ones by 0.06 mm/s on average, of a range of 1.9."}, "notes": ["The parameters are for atoms at rest. Velocities are for the γ ray of 89.4 keV. The coupling is eQVzz, for the excited level's tabulated quadrupole moment Q of +231 mb (Stone, IAEA, INDC(NDS)-0833, 2021).", "The isomer shift is against Ru metal, from the density at the nucleus by a straight line that is fitted to the measured shifts of 11 sites. Four of those are complex ions, which we calculated in salts of our own choice. We haven't compared this nucleus's calculated couplings with measured ones."], "structure": {"cell": {"a": 3.967, "b": 15.358, "c": 8.608}, "sites": [["La", "2a", 0, 0, 0], ["La", "2b", 0.5, 0, 0.3459], ["La", "4d", 0, 0.2016, 0.3702], ["La", "4e", 0.5, 0.1223, 0.6942], ["Ru", "2a", 0, 0, 0.6336], ["Zn", "4e", 0.5, 0.1652, 0.0758]], "relaxed_in": "r²SCAN", "starting_structure": "a calculated one from the Alexandria database"}, "values": {"sites": {"Ru": {"isomer_shift_mm_per_s": 0.13, "quadrupole_coupling_mm_per_s": -0.74, "Vzz_1e21_V_per_m2": -9.54, "asymmetry": 0.66, "Vzz_axis": "along c"}}}, "ground_state": {"method": "r²SCAN", "program": "dft", "energy_above_hull_meV_per_atom": 54, "magnetic_order": "none"}, "notes_on_the_results": {"notes": ["By Löwdin's projections, Ru's d orbitals hold 7.49 electrons, and dxy + dx²−y² − (dxz + dyz)/2 − dz² is +0.05, with z along the axis of Vzz. These counts move charge from anions to cations, so they compare only between sites with like neighbours, and to about 0.03 electron. A positive imbalance makes Vzz more positive, but uneven p orbitals, which aren't counted, often outweigh it."]}, "run_times": {"this_property": ["r²SCAN single point with electric field gradients, 2 runs (9 atoms): 20 s (720 k-points) and 31 s (1,536 k-points) on 16 vCPUs (AMD EPYC).", "r²SCAN single point (9 atoms, 336 k-points): 59 s on 4 vCPUs (AMD EPYC).", "Together these used 18 vCPU-minutes."]}}